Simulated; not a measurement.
{"formula": "CsPuSnI6", "space_group": "P312", "property": "Mössbauer parameters", "of": {"nucleus": "119Sn"}, "method": {"name": "r²SCAN", "program": "dft", "known_error": "In our tests its isomer shifts missed 27 measured ones by 0.12 mm/s on average, and its splittings were typically a quarter off, and too large for tin(II)."}, "notes": ["The parameters are for atoms at rest. Velocities are for the γ ray of 23.87 keV. They are calculated without the U, on the structure and in the magnetic order that r²SCAN+U gave. The splitting has the sign of eQVzz, for the excited level's tabulated quadrupole moment Q of −132 mb (Stone, IAEA, INDC(NDS)-0833, 2021).", "The hyperfine field rests on the calculated magnetic order, leaves out its orbital and dipolar parts, and isn't given as a value. At Sb in Pd₂MnSb it was 15% too large (Phys. Rev. C 13, OSTI 7362589).", "The isomer shift is against CaSnO₃ or SnO₂, from the density at the nucleus by a straight line that is fitted to the measured shifts of 27 sites. How well it ranks similar crystals hasn't been tested.", "Spin–orbit coupling is left out, which can move the gradients at and beside Pu, Sn and I. In our tests it moved some heavy elements' by next to nothing, and Bi's in Bi₂Se₃ by over half.", "The gradients are those of the magnetic state, whose order, uneven filling of the orbitals or slight distortion can give a site a gradient or an asymmetry that the structure's symmetry forbids.", "The remaining notes are on the crystal's structure and ground state.", "r²SCAN+U can choose the wrong magnetic order, or give one to a crystal that really has none."], "caution": "The crystal's structure or ground state is in some doubt; see the notes after the results.", "values": {"sites": {"Sn": {"isomer_shift_mm_per_s": 4.04, "quadrupole_splitting_mm_per_s": 0.07, "Vzz_1e21_V_per_m2": -0.86, "asymmetry": 0.35, "Vzz_axis": "at 51° to its shortest bond (to I)", "contact_hyperfine_field_T": null}}}, "structure": {"cell": {"a": 8.141, "c": 8.482}, "sites": [["Cs", "1a", 0, 0, 0], ["Pu", "1d", "1/3", "2/3", 0.5], ["Sn", "1f", "2/3", "1/3", 0.5], ["I", "6l", 0.0061, 0.3735, 0.286]], "relaxed_in": "r²SCAN+U (U = 1 eV on Pu)", "starting_structure": "a calculated one from the Alexandria database"}, "ground_state": {"method": "r²SCAN+U", "program": "dft", "energy_above_hull_meV_per_atom": 13, "magnetic_order": "ferromagnetic", "kind_of_order_is_decided_in_this_method": false}, "notes_on_the_results": {"notes": ["At Sn the calculation gives a contact hyperfine field of −10.6 T, counted as positive along the crystal's net spin moment.", "By Löwdin's projections, Sn's valence shell holds 1.97 s and 1.62 p electrons, of which the p orbital along the axis of Vzz holds 0.55 electrons, and the two across it 0.53 each on average. These counts move charge from anions to cations, so they compare only between sites with like neighbours, and to about 0.03 electron. In our tests an imbalance of under 0.2 electron followed the gradient poorly. In a few test crystals an s electron was worth about +3.6 mm/s of shift, and a p electron −0.4.", "The remaining notes are on the crystal's structure and ground state.", "The ground state's moments on plutonium are the spins alone, without the orbital moments that spin–orbit coupling brings. The real moments on plutonium, and their order, may be quite different, or they may vanish.", "The magnetic order is undecided, since the lowest states are too close to rank with confidence. The spins lie 8.1 Å or more apart and hardly couple, so they would be paramagnetic at all but the lowest temperatures.", "The gap depends on the order: in r²SCAN+U and on the same k-points, another state, with opposed spins and no net moment, has a gap that is 0.05 eV wider.", "An order of the f orbitals strains the crystal by up to 0.3% and shifts atoms by up to 0.03 Å, which is averaged out in the structure that is given.", "The electrons with a U may settle in several states, and this is the lowest that a search found in this cell."]}, "run_times": {"this_property": ["r²SCAN single point (9 atoms, 3×3×3 k-mesh, spin-polarised): 3.1 min on 4 vCPUs (Intel Xeon).", "r²SCAN single point, 2 runs (9 atoms, 90 k-points, spin-polarised): 1.8 to 2.6 min each on 16 vCPUs (Intel Xeon).", "r²SCAN single point with electric field gradients (9 atoms, 90 k-points, spin-polarised): 36 s on 16 vCPUs (AMD EPYC).", "Together these used 92 vCPU-minutes."]}}